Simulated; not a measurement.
{"formula": "TiMnSi", "space_group": "P-62m", "property": "magnetic ordering temperature, exchange couplings and magnons", "method": {"name": "r²SCAN linear response, with a classical Monte Carlo", "program": "The DFT code and UppASD 6.0.2"}, "notes": ["These values belong to the calculated collinear order, which may well not be the real one, and another order would have others.", "The spins are turned slightly, with all the electrons free to relax, and the energy is mapped on E = −Σ J e·e over pairs of unit vectors, so a positive J favours parallel spins.", "The model leaves out anisotropy, which can hold a collinear order against a small gain.", "The Curie–Weiss temperature is much rougher than an ordering temperature, and can have the wrong sign where couplings compete.", "A coupling's neighbours are the number of such pairs that an atom of its first site has, on average.", "The remaining notes are on the crystal's structure and ground state.", "r²SCAN can give a metal moments that are too large, or that the real one lacks, and can choose the wrong order.", "r²SCAN's large moments on Mn made several metals' volumes over 5% too large in our tests."], "caution": "Some of these results are doubtful; see the notes after them.", "values": {"curie_temperature_K": null, "mean_field_temperature_K": null, "curie_weiss_temperature_K": 458, "model_keeps_the_order": false, "magnon_bandwidth_meV": null, "mean_spins_with_what_they_induce_μB": {"Mn": 2.47}, "chief_couplings": [{"pair": "Mn–Mn", "distance_Å": 2.79, "neighbours": 2, "J_meV": -31.6}, {"pair": "Mn–Mn", "distance_Å": 3.56, "neighbours": 2, "J_meV": 92.9}, {"pair": "Mn–Mn", "distance_Å": 4.27, "neighbours": 4, "J_meV": 2.2}, {"pair": "Mn–Mn", "distance_Å": 4.53, "neighbours": 4, "J_meV": -21.7}, {"pair": "Mn–Mn", "distance_Å": 5.56, "neighbours": 8, "J_meV": 7.8}, {"pair": "Mn–Mn", "distance_Å": 6.45, "neighbours": 2, "J_meV": -11.1}, {"pair": "Mn–Mn", "distance_Å": 6.45, "neighbours": 4, "J_meV": 0.9}]}, "structure": {"cell": {"a": 6.452, "c": 3.564}, "sites": [["Ti", "3f", 0.4139, 0, 0], ["Mn", "3g", 0.7502, 0, 0.5], ["Si", "1a", 0, 0, 0], ["Si", "2d", "1/3", "2/3", 0.5]], "relaxed_in": "r²SCAN", "starting_structure": "a calculated one from the Alexandria database"}, "ground_state": {"method": "r²SCAN", "program": "dft", "energy_above_hull_meV_per_atom": 0, "magnetic_order": "ferrimagnetic"}, "notes_on_the_results": {"notes": ["In this calculation it is a metal. The moment on Ti (0.55 μB) counts as induced, and not as a spin. Induced moments are by Hirshfeld's partitioning.", "All of one atom's couplings add up to: Mn +119 meV. The model fades them out between 12 and 24 Å, and each sum is of the faded ones, though the chief couplings are given whole. Couplings that aren't listed change these sums markedly.", "Cooled in UppASD, the model ends in a spiral or canted state, 87 meV per spin below this order. That gain is 59.6% of the cooled state's energy. In that state the Mn–Mn pairs at 2.79 Å that are parallel in this order have a mean cosine of −0.50, and the Mn–Mn pairs at 4.53 Å that are parallel in this order have a mean cosine of −0.50.", "In a classical Monte Carlo (UppASD) the cooled state orders at 440 K, against 1150 K in mean field. Since that state isn't the collinear order that was calculated, neither of its temperatures is given as a value. Couplings from small turns may not hold so far from the calculated order, so they suggest only that turning some spins would lower it.", "The response is on a k-mesh of 896 points, with a smearing of 0.1 eV.", "A metal's distant couplings converge slowly. In our test on 142 metals of up to 16 atoms, by the force theorem, a k-mesh 1.5 times as fine, with the couplings faded out by 36 Å, changed the mean-field temperature by a median 1%. It changed those stiffnesses and magnon speeds that we would give as values by a median 3%, and one in ten by over 14%, and it reversed the order's stability against small turns in 9 of the metals."]}, "run_times": {"this_property": ["r²SCAN single point (9 atoms, 200 k-points, spin-polarised, light settings): 12 s on 4 vCPUs (AMD EPYC).", "r²SCAN single point with exchange couplings (9 atoms, 896 k-points, spin-polarised): 17 min on 16 vCPUs (Intel Xeon).", "UppASD, classical Heisenberg Monte Carlo temperature scan with the model's ground state (3 spins and 2,019 couplings per cell, supercells of some thousands of spins): 8.4 min on 4 vCPUs (AMD EPYC).", "Together these used 5.1 vCPU-hours."]}}